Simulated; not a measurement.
{"step": "Ru(CO)5* → Ru(CO)4* + CO*", "face": "RuAl(110)", "about": "Part of a network of reactions for the thermal atomic layer deposition of RuAl on itself. The slab was cut from the crystal at rev-vdW-DF2's lattice (a = 2.993 Å), and is 6.3 Å thick, with its lowest 50% of atoms held and Al and Ru outermost. In rev-vdW-DF2 its surface energy is 42% above that of the lowest face that was tried, (100), at chemical potentials midway between those of the film's equilibria with its two neighbouring solids. In rev-vdW-DF2's tests of this slab with Cl, CO and an adatom, a finer k-mesh than the energies' moved an energy of adsorption by up to 0.007 eV (0.4%), a wider cell (where the site was the same) by 0.01 eV (0.6%), and more held layers by 0.05 eV (2.7%), where the percentages are of those energies' mean size. The clean slab has no moment in rev-vdW-DF2, but r²SCAN+rVV10 has a magnetic state that is 1 meV an atom lower, which isn't used.", "method": "Plane-wave PAW DFT in our DFT code. rev-vdW-DF2 made the structures and vibrations, from starts that learned potentials proposed, and r²SCAN+rVV10, optB88-vdW and RPBE are single points on those structures. optB88-vdW is close kin to rev-vdW-DF2, so their agreement shows little, and RPBE has no dispersion, so it binds large fragments too weakly. A star marks what is adsorbed. Each fragment is alone in its cell on a clean face, where a film that grows is crowded and rough. Energies are electronic, with no zero-point energy unless they say so. The slab is Al56Ru56, with its lowest 56 atoms held, in a cell of 1.77 nm² by 27.5 Å, with a dipole correction. Its k-mesh is 2×2 shifted for structures and 3×3 shifted for energies, which are extrapolated from a Gaussian smearing of 0.2 eV. Each energy had a search for lower electronic states. rev-vdW-DF2's also tested for a magnet, and the other methods have spin only where it found one. Wavenumbers are with the slab held still, so by the reduced mass the stretch of a bond to one of its atoms is too low, by up to about half where that atom is much the lighter. Reactants and products are each at their lowest found, and apart, from runs that aren't among those timed here. For a metal complex that any cycle doses, a whole silane, H2, O2, O3 and N2O, that is only among the forms in which it lands from the gas. Free molecules and solids were relaxed in rev-vdW-DF2 too, in cells and meshes of their own, and each method has one cutoff for them and the slab. Atoms count as bonded within 1.22 times the sum of their covalent radii plus 0.1 Å, and hollows of different stacking aren't told apart.", "search": "The learned potential PET-MAD began 18 scans and 40 guesses with the bonds half made, and refined the lowest, which it also tried at 24 other places. Another learned potential climbed from 32 copies of the lowest tops. A second search began from a low pose of Ru(CO)5* that DFT had relaxed. DFT tried 3 of the lowest paths, and a lower one may exist. Moves between sites and conformers are taken to be faster than the step. One calculator jumped between all these structures, which is the likely cause of any warning on its trajectory's energy.", "known_errors": ["Against 15 barriers of small molecules on Ru, Rh, Ir and NiAl, derived from measurements (three are those of functionals that match molecular beams, one of them RPBE), the mean absolute error was 0.41 eV (46% of the mean size) in rev-vdW-DF2, 0.50 (55%) in r²SCAN+rVV10, 0.35 (39%) in optB88-vdW and 0.16 (18%) in RPBE. On average rev-vdW-DF2 put the 7 from the gas 0.56 eV (77%) too low, the 5 splittings on the surface 0.29 eV (31%) too low and the 3 recombinations 0.28 eV (22%) too high. In rev-vdW-DF2, 29 differences between them of over 0.2 eV (0.87 on average) were 58% off, and 86% had the right sign. So rev-vdW-DF2 missed our pass mark (0.2 eV and 25%, with differences under 50% off and 85% right in sign). RPBE met it. Trends between faces are barely tested. No measured case had a halogen, a precursor or a large ligand, or was on Mo or a silicide.", "In all 26 whole reactions that were checked against tabulated enthalpies (of metal halides, carbonyls and RuO₄), all four methods put the way from the gaseous precursor to the film too far uphill, by a mean 1.6 to 1.9 eV a molecule (47% to 57% of the mean size). Their spread doesn't show this error, and how it's shared among the steps is unknown.", "A random 162 steps were searched again on PET-MAD alone, about three times as hard and from another seed. In rev-vdW-DF2 its top was over 0.1 eV lower (about 14% of a typical barrier) in 24, and that much higher in 11. Only 10 of the lower ones were converged saddles that lead to the products, and those were at most 0.5 eV lower.", "As a test of the program alone, VASP made r²SCAN+rVV10 single points on the same structures for 1099 steps of smaller fragments without spin. Its barriers differed from our DFT code's by a mean 0.004 eV (0.6% of their mean size), and by at most 0.03."], "outcome": "In DFT a rough band between a minimum of the reactants and one of the products showed no saddle above both, so the top is the highest minimum on it.", "reaction_energy_eV": {"rev-vdW-DF2": -1.87, "r²SCAN+rVV10": -2.16, "optB88-vdW": -1.79, "RPBE": -1.7, "range": "0.46 eV, 24% of their mean size (0.37 eV without RPBE)", "signs": "agree"}, "in_rev-vdW-DF2": {"apart": {"Ru(CO)5*": "Ru to 2 Al and 2 Ru; C to 1 Al and 2 Ru (×3); O to 1 Ru (×3)", "Ru(CO)4*": "Ru to 2 Al and 2 Ru; C to 1 Al and 2 Ru (×3); O to 1 Ru (×2); C to 1 Ru", "CO*": "C to 1 Ru"}, "along_the_path": {"before": {"eV_against_the_top_on_the_structures_mesh": -0.3, "parting_Ru1–O7_Å": 2.41, "bonded": "Ru to 2 Al and 2 Ru; C to 1 Al and 2 Ru (×4); O to 1 Ru (×2)"}, "top": {"eV_against_the_top_on_the_structures_mesh": 0.0, "parting_Ru1–O7_Å": 3.56, "bonded": "Ru to 2 Al and 2 Ru; C to 1 Al and 2 Ru (×3); O to 1 Ru"}, "after": {"eV_against_the_top_on_the_structures_mesh": 0.0, "parting_Ru1–O7_Å": 3.56, "bonded": "Ru to 2 Al and 2 Ru; C to 1 Al and 2 Ru (×3); O to 1 Ru"}}, "at_the_top": {"bonds_to_the_slab_Å": {"Ru1–Al(s)": [2.58, 2.91], "Ru1–Ru(s)": [2.84, 3.0], "C4–Ru(s)": [2.09, 2.29], "C4–Al(s)": [2.35], "O5–Ru(s)": [2.18], "C6–Ru(s)": [1.99, 2.1], "C6–Al(s)": [2.48], "C8–Ru(s)": [2.0, 2.03], "C8–Al(s)": [2.41]}, "own_bonds_Å": {"Ru1–C2": 1.92, "C2–O3": 1.15, "Ru1–C4": 2.02, "C4–O5": 1.25, "C6–O7": 1.19, "C8–O9": 1.23, "Ru1–C10": 1.86, "C10–O11": 1.18}, "bader_charge_e": -2.06, "bader_charges_e": {"Ru1": 0.39, "C2": 0.97, "O3": -1.08, "C4": 0.32, "O5": -1.06, "C6": 0.53, "O7": -1.07, "C8": 0.38, "O9": -1.08, "C10": 0.8, "O11": -1.14}, "work_function_eV": {"clean": 4.91, "with_it": 5.42}, "d_band_centre_of_the_bonded_atoms_when_clean_eV": -0.83, "largest_move_of_a_slab_atom_Å": 0.29, "wavenumbers_cm-1": "5 57 64 83 90 98 115 136 137 162 177 234 265 284 311 322 333 359 367 380 389 411 432 435 446 473 520 577 1414 1536 1722 1785 2017", "structure_Å": "Ru1 0.00 0.00 2.14; C2 0.47 -0.54 3.92; O3 0.77 -0.79 5.01; C4 1.81 -0.73 1.63; O5 2.94 -0.60 2.17; C6 -0.01 -3.18 1.55; O7 -0.21 -3.51 2.68; C8 -2.52 0.26 1.42; O9 -2.35 0.02 2.61; C10 0.38 1.81 2.32; O11 0.85 2.88 2.48; Al(s) 1.04 0.61 -0.13; Al(s) -1.39 -1.24 -0.10; Ru(s) -1.43 1.36 0.10; Ru(s) 1.03 -2.09 0.25; Ru(s) 3.44 -0.41 0.05; Al(s) 1.11 -4.71 -0.05; Ru(s) -1.35 -3.81 0.06; Ru(s) -3.86 -0.33 0.06"}}, "notes": ["Whatever has over nine atoms other than H is in a wider cell than the rest. Each energy is taken against its own cell's clean slab.", "In rev-vdW-DF2, r²SCAN+rVV10, optB88-vdW, RPBE the top lies below the reactants or the products, so the barrier is at least the rise to the higher of those."], "doubts": ["Some of these results are doubtful; see the notes after them."], "notes_on_the_results": {"doubts": ["Ru(CO)5* has a pose 0.69 eV lower in rev-vdW-DF2 that counts as broken, though its Ru–O distance is only 2.41 Å, so its energy depends on where a bond is taken to end.", "Ru(CO)4* has a ligand that touches its Ru only by another atom than the usual C, which is 2.55 Å away.", "Ru(CO)4* has a ligand that touches its Ru only by another atom than the usual C, which is 2.88 Å away.", "Ru(CO)4* is 0.19 eV higher in rev-vdW-DF2 in the lowest pose found with no bond past the usual limit.", "On PET-MAD the molecule broke as it landed in 76 of 112 tries, so it probably also has a faster way to split than this one."]}, "run_times": ["a search for a fragment's poses with the learned potential PET-MAD (123 atoms): 2,517 s on 16 vCPUs (Intel Xeon).", "a search for a step's saddles with the learned potential PET-MAD, 2 runs (123 atoms): 1,462 to 2,181 s each on 16 vCPUs (AMD EPYC, Intel Xeon).", "rev-vdW-DF2 search for a saddle and its ends in our DFT code, with the learned potential PET-MAD choosing the steps, 2 runs (123 atoms): 2,113 to 2,333 s each on 16 vCPUs (AMD EPYC, Intel Xeon).", "rev-vdW-DF2 relaxation of a slab in our DFT code (112 atoms): 59 s on 16 vCPUs (Intel Xeon).", "rev-vdW-DF2 single point on a slab in our DFT code, with a search for lower electronic states, 3 runs (112 to 123 atoms): 66 to 865 s each on 16 vCPUs (AMD EPYC, Intel Xeon).", "r²SCAN+rVV10 single point on a slab in our DFT code, with a search for lower electronic states, 2 runs (112 to 123 atoms): 235 to 287 s each on 16 vCPUs (AMD EPYC).", "optB88-vdW single point on a slab in our DFT code, with a search for lower electronic states, 2 runs (112 to 123 atoms): 79 to 145 s each on 16 vCPUs (AMD EPYC, Intel Xeon).", "RPBE single point on a slab in our DFT code, with a search for lower electronic states, 2 runs (112 to 123 atoms): 84 to 97 s each on 16 vCPUs (AMD EPYC, Intel Xeon).", "searches for saddles and their ends with a learned potential, and not DFT (123 atoms): 44 s on one shared H100.", "rev-vdW-DF2 force constants of an adsorbate by finite differences in our DFT code, 2 runs (123 atoms): 1,393 to 1,852 s each on 16 vCPUs (Intel Xeon)."]}